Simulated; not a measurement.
{"molecule": "Mo(CO)(NH3)", "what": "How ammine(carbonyl)molybdenum ionises, takes up an electron and breaks into ions, in the gas", "formula": "CH3MoNO", "ligands": {"CO": "carbonyl", "NH3": "ammine"}, "about": "Each species is calculated as one molecule in vacuum, in its lowest form found. Molecules are chosen to fill series, and some have never been made.", "series": ["The ions of M(CO)(NH3), in the gas", "The ions of Mo(CO)L (L neutral), in the gas", "The ions of Mo(CO)ₙ(NH3), in the gas", "Ions by the loss of CO from M(CO)(NH3), in the gas", "Ions by the loss of CO from Mo(CO)L (L neutral), in the gas", "Ions by the loss of CO from Mo(CO)ₙ(NH3), in the gas", "Ions by the loss of NH3 from M(CO)(NH3), in the gas", "Ions by the loss of L from Mo(CO)L (L neutral), in the gas", "Ions by the loss of NH3 from Mo(CO)ₙ(NH3), in the gas"], "method": {"program": "PySCF 2.15.1, with density fitting. Our own code converges most of its orbitals, by direct minimisation, moves the atoms, and does some of its sums in a faster order.", "structures": "Relaxed in ωB97X-D3(BJ) and def2-TZVP (def2-SVP on C and H past 12 atoms), with core potentials beyond Kr, and with diffuse s and p functions for an anion. Differences of its forces gave the harmonic vibrations. Hirshfeld's charges and spins rest on spherical, spin-restricted Hartree–Fock atoms in their ground configurations, with fractional fillings.", "search": "A neutral's shapes, conformers and spins were searched with the learned potential OrbMol-v2, and then with DFT. Each ion was relaxed in its likely spins, first in def2-SVP, from the neutral's structure, from forms that the potential proposed and, with up to 8 atoms, from stretched and bent ones. It's the lowest form that any start reached, even if its bonds changed. Other isomers weren't searched for, and may lie lower. A second search for Mo(NH3)⁻ started with a neutral ligand pulled off.", "energies": "Differences of single points on those structures, with all electrons and scalar relativity (X2C), in x2c-TZVPPall with diffuse s, p and d functions (on H, x2c-TZVPall with a diffuse s). Each electronic state is the lowest found in ωB97X-D3(BJ), and the other methods start from it. Open shells are unrestricted, and so is a singlet where that was found to lower it. The main method is ωB97M-V, whose VV10 term is added after convergence, and B2GP-PLYP is a double hybrid. Each species has the spin that is lowest in ωB97M-V, unless all three other functionals put another lower. PBE0, and r²SCAN more so, tend to spread a hole or an extra electron too widely, which makes such ions too stable. An anion counts only if it holds its electron, in ωB97M-V and at its own structure, since the energy of one that doesn't depends on the basis.", "CCSD(T)": "On BHandHLYP's determinant of the same state, in x2c-QZVPPall with diffuse s to f functions (on H, x2c-TZVPPall with diffuse s and p). The empty orbitals are cut to the natural ones with fillings over about 10⁻⁴, and MP2 adds the rest. The valence is correlated, with the outer core of groups 1 to 12 and the filled d shell of groups 13 and 14. It isn't extrapolated to a complete basis.", "shared_terms": "Every method's value includes the same spin–orbit shift, from two-component X2C with Boettger's screening, in a split-valence basis, with 30% exact and 70% non-collinear Slater exchange, whose spin part is scaled where a transition metal's spin would otherwise change. In tests that scaling itself lowered a state by up to 0.14 eV (2% of an ionisation energy), and which states had it isn't recorded. The shift can also miss much of a degenerate level's lowering, which matters most in small radicals of heavy metals. Adiabatic values and thresholds are for 0 K, with the same unscaled zero-point energies. Vertical ones have none. An affinity is positive where the anion lies below the neutral.", "neutrals_whose_search_was_refined_in_PBE0-D3(BJ)_in_dft": ["CO", "NH3"]}, "checks_against_measurements": ["On 24 measured vertical ionisation energies of transition metals' compounds (d⁰ and d¹⁰ halides and oxides, metallocenes and two carbonyls), ωB97M-V is off by a mean of 0.22 eV (2.3%), which passes the limit of 5% that was set beforehand, as do its trends. It had no case like this one, so this counts as unchecked.", "On 23 measured adiabatic ionisation energies of transition metals' compounds (small oxides, carbonyls, Cp compounds and three monofluorides), ωB97M-V is off by a mean of 0.22 eV (2.9%), which passes the limit of 5% that was set beforehand, as do its trends. It had no case like this one, so this counts as unchecked.", "On 36 measured adiabatic electron affinities of transition metals' compounds (mostly oxides and carbonyls, with only two halides), ωB97M-V is off by a mean of 0.20 eV (9.8%), which passes the limit of 12% that was set beforehand, as do its trends. It had no case like this one, so this counts as unchecked.", "On 14 measured vertical detachment energies (two thirds of them of metal halides' closed-shell anions), ωB97M-V is off by a mean of 0.13 eV (2.7%), but that is too few to judge. It gave no value for 1 more. Its mean signed error is -2.0%, and its largest is 0.22 eV. Its differences between related molecules are 17% off, and 5 of the 5 that are clearly not zero have the right sign. The other methods' mean errors are PBE0-D3(BJ) 11.1% on 14, r²SCAN-D4 15.0% on 14, B2GP-PLYP-D3(BJ) 5.4% on 14, CCSD(T) 1.2% on 14.", "On 16 measured thresholds of dissociative ionisation (of halomethanes, three hydrides and three carbonyls), ωB97M-V is off by a mean of 0.25 eV (2.1%), which passes the limit of 3% that was set beforehand, as do its trends. It had no case like this one, so this counts as unchecked.", "Vertical affinities and the other thresholds have no check of their own."], "check_of_the_search": "120 of these molecules, of up to 25 atoms, were drawn at random and calculated again from other starts, with twice the search. Of 63 main-group ones, 59 kept their ionisation energies and adiabatic affinity within 0.05 eV (about 0.5% of an ionisation energy), and in 1 a value changed by over 0.2 eV or only one search found the ion. Of 57 with a transition metal, 54 kept their ionisation energies and adiabatic affinity within 0.05 eV (about 0.5% of an ionisation energy), and in none a value changed by over 0.2 eV or only one search found the ion.", "check_in_a_second_code": "Psi4 1.11 repeated ωB97M-V's single points for 56 small molecules drawn at random, from its own first guess and with no search for the electronic state. Of 99 adiabatic ionisation energies and affinities, 88 agree within 0.02 eV (about 0.2% of an ionisation energy, or 1% of an affinity), and 9 differ by over 0.1 eV. In 8 of those Psi4's total energies are the higher, as they would be if it stopped in a higher state. The median difference is 0.3 meV. ", "doubts": ["Some of these results are doubtful; see the notes after them."], "ionisation": {"vertical_ionisation_energy": {"eV": {"ωB97M-V": 5.59, "PBE0-D3(BJ)": 5.77, "r²SCAN-D4": 5.82, "B2GP-PLYP-D3(BJ)": 5.57, "CCSD(T)": 5.68}, "agreement": "They agree on its sign, and span 0.25 eV (4% of ωB97M-V's).", "of_which_eV": {"spin–orbit": 0.0}}, "adiabatic_ionisation_energy": {"eV": {"ωB97M-V": 5.25, "PBE0-D3(BJ)": 5.51, "r²SCAN-D4": 5.61, "B2GP-PLYP-D3(BJ)": 5.28, "CCSD(T)": 5.37}, "agreement": "They agree on its sign, and span 0.36 eV (7% of ωB97M-V's).", "of_which_eV": {"zero-point": 0.04, "spin–orbit": 0.0}}, "the_ion's_relaxation_from_the_neutral's_structure_in_ωB97M-V_eV": -0.38, "the_orbital_that_is_emptied_in_ωB97M-V": {"percent_on": {"Mo 4d": 60, "C 2p": 21, "O 2p": 16}, "rms_radius_Å": 1.6, "without_that_electron_it_is_a": "sextet"}}, "attachment": {"vertical_electron_affinity": {"eV": {"ωB97M-V": 0.52, "PBE0-D3(BJ)": 0.51, "r²SCAN-D4": 0.49, "B2GP-PLYP-D3(BJ)": 0.46}, "of_which_eV": {"spin–orbit": 0.0}}, "anion's_vertical_detachment_energy": {"eV": {"r²SCAN-D4": 0.52, "B2GP-PLYP-D3(BJ)": 0.49, "CCSD(T)": 0.65}, "of_which_eV": {"spin–orbit": 0.0}}, "the_extra_electron's_orbital_in_the_relaxed_anion_in_ωB97M-V": {"percent_on": {"Mo 5s": 51, "Mo 4d": 9, "H 1s": 7, "N 2s": 4, "beyond the free atoms' filled and partly filled shells": 28}, "rms_radius_Å": 3.5, "without_that_electron_it_is_a": "quintet"}}, "breaking": {"a_threshold_is": "The least energy that an electron has to bring, for two parts at rest in their lowest forms. An ion can appear later than that, since no barrier or rate of breaking is calculated, and attachment happens only at the molecule's resonances, which aren't calculated either. A negative threshold means that the step gives out energy. To break a bond into neutrals or an ion pair, an electron usually has to excite the molecule first, which can take several eV more than the energy given. Only the breaks that are listed were calculated, and another, such as one within a ligand or the loss of H2 or HX, may need less.", "breaks": [{"parts": [{"species": "Mo(NH3)", "name": "amminemolybdenum", "spins": {"Mo(NH3)": "septet", "Mo(NH3)⁺": "sextet", "Mo(NH3)⁻": "sextet"}, "in_ωB97M-V_eV": {"adiabatic ionisation energy": 5.26}, "notes": ["Mo(NH3)⁻ has 1 stretched or broken Mo–N bond (3.73 Å). Without the long bond, its pieces are Mo (Hirshfeld charge -0.88) and NH3 (Hirshfeld charge -0.12).", "In the search's def2-SVP, the lowest form with the neutral's bonds is a sextet 0.4 eV higher, which may not be a minimum."]}, {"species": "CO", "name": "carbon monoxide", "spins": {"CO": "singlet", "CO⁺": "doublet"}, "in_ωB97M-V_eV": {"adiabatic ionisation energy": 14.21}, "notes": ["No form of CO⁻ was found that holds its electron and lies less than 1 eV above CO, in ωB97X-D3(BJ) and without zero-point energy."]}], "thresholds": [{"bond dissociation energy at 0 K": "Mo(CO)(NH3) → Mo(NH3) + CO", "eV": {"ωB97M-V": 1.19, "PBE0-D3(BJ)": 1.5, "r²SCAN-D4": 1.56, "B2GP-PLYP-D3(BJ)": 1.34, "CCSD(T)": 1.26}, "agreement": "They agree on its sign, and span 0.37 eV (31% of ωB97M-V's).", "of_which_eV": {"zero-point": -0.07, "spin–orbit": 0.0}}, {"dissociative ionisation": "e⁻ + Mo(CO)(NH3) → Mo(NH3)⁺ + CO + 2 e⁻", "eV": {"ωB97M-V": 6.45, "PBE0-D3(BJ)": 6.92, "r²SCAN-D4": 7.1, "B2GP-PLYP-D3(BJ)": 6.63, "CCSD(T)": 6.66}, "agreement": "They agree on its sign, and span 0.65 eV (10% of ωB97M-V's).", "of_which_eV": {"zero-point": -0.02, "spin–orbit": 0.0}}, {"dissociative ionisation": "e⁻ + Mo(CO)(NH3) → Mo(NH3) + CO⁺ + 2 e⁻", "eV": {"ωB97M-V": 15.4, "PBE0-D3(BJ)": 15.47, "r²SCAN-D4": 15.4, "B2GP-PLYP-D3(BJ)": 15.37, "CCSD(T)": 15.26}, "agreement": "They agree on its sign, and span 0.21 eV (1% of ωB97M-V's).", "of_which_eV": {"zero-point": -0.06, "spin–orbit": 0.0}}, {"of_which_eV": {"zero-point": -0.12, "spin–orbit": 0.01}}, {"eV": {"ωB97M-V": 14.79, "PBE0-D3(BJ)": 15.14, "r²SCAN-D4": 15.1, "B2GP-PLYP-D3(BJ)": 14.86, "CCSD(T)": 14.61}, "agreement": "They agree on its sign, and span 0.53 eV (4% of ωB97M-V's).", "of_which_eV": {"zero-point": -0.11, "spin–orbit": 0.01}}]}, {"parts": [{"species": "Mo(CO)", "name": "carbonylmolybdenum", "spins": {"Mo(CO)": "quintet", "Mo(CO)⁺": "sextet", "Mo(CO)⁻": "quartet"}, "in_ωB97M-V_eV": {"adiabatic ionisation energy": 6.13}}, {"species": "NH3", "name": "ammonia", "spins": {"NH3": "singlet", "NH3⁺": "doublet"}, "in_ωB97M-V_eV": {"adiabatic ionisation energy": 10.12}, "notes": ["No form of NH3⁻ was found that holds its electron and lies less than 1 eV above NH3, in ωB97X-D3(BJ) and without zero-point energy."]}], "thresholds": [{"bond dissociation energy at 0 K": "Mo(CO)(NH3) → Mo(CO) + NH3", "eV": {"ωB97M-V": 1.12, "PBE0-D3(BJ)": 1.17, "r²SCAN-D4": 1.14, "CCSD(T)": 1.18}, "of_which_eV": {"zero-point": -0.07, "spin–orbit": 0.0}}, {"dissociative ionisation": "e⁻ + Mo(CO)(NH3) → Mo(CO)⁺ + NH3 + 2 e⁻", "eV": {"ωB97M-V": 7.24, "PBE0-D3(BJ)": 7.63, "r²SCAN-D4": 7.78, "B2GP-PLYP-D3(BJ)": 7.38, "CCSD(T)": 7.47}, "agreement": "They agree on its sign, and span 0.54 eV (7% of ωB97M-V's).", "of_which_eV": {"zero-point": -0.08, "spin–orbit": 0.0}}, {"dissociative ionisation": "e⁻ + Mo(CO)(NH3) → Mo(CO) + NH3⁺ + 2 e⁻", "eV": {"ωB97M-V": 11.23, "PBE0-D3(BJ)": 11.18, "r²SCAN-D4": 11.08, "B2GP-PLYP-D3(BJ)": 11.21, "CCSD(T)": 11.32}, "agreement": "They agree on its sign, and span 0.24 eV (2% of ωB97M-V's).", "of_which_eV": {"zero-point": -0.12, "spin–orbit": 0.0}}, {"eV": {"PBE0-D3(BJ)": 0.42, "r²SCAN-D4": 0.39, "B2GP-PLYP-D3(BJ)": 0.39, "CCSD(T)": 0.15}, "of_which_eV": {"zero-point": -0.08, "spin–orbit": 0.0}}, {"eV": {"ωB97M-V": 10.36, "PBE0-D3(BJ)": 10.44, "r²SCAN-D4": 10.32, "B2GP-PLYP-D3(BJ)": 10.44, "CCSD(T)": 10.29}, "agreement": "They agree on its sign, and span 0.15 eV (1% of ωB97M-V's).", "of_which_eV": {"zero-point": -0.13, "spin–orbit": 0.0}}]}], "notes": ["In ωB97M-V the lowest dissociative ionisation here is e⁻ + Mo(CO)(NH3) → Mo(NH3)⁺ + CO + 2 e⁻, at 6.45 eV. It's the lowest in the other methods too.", "In ωB97M-V the lowest dissociative attachment here is e⁻ + Mo(CO)(NH3) → Mo(CO)⁻ + NH3, at 0.24 eV. It's the lowest in the other methods too."]}, "structures": [{"species": "Mo(CO)(NH3)", "spin": "quintet", "⟨S²⟩_in_ωB97M-V": 6.1, "spins_relaxed": ["singlet", "triplet", "quintet"], "electronic_energies_of_other_low_spins_over_this_one_eV": {"triplet": {"ωB97M-V": 0.36, "PBE0-D3(BJ)": 0.4, "r²SCAN-D4": 0.37, "B2GP-PLYP-D3(BJ)": 0.12}}, "starts_relaxed": {"by the learned potential": 78, "by DFT": 16}, "in_ωB97X-D3(BJ)": {"parts": [{"part": "Mo", "count": 1, "Hirshfeld_charge_e": 0.1, "Hirshfeld_spin": 3.87}, {"part": "CO", "count": 1, "distances_Å": {"Mo–C": 1.968}, "Hirshfeld_charge_e": -0.31, "Hirshfeld_spin": 0.03}, {"part": "NH3", "count": 1, "distances_Å": {"Mo–N": 2.334}, "Hirshfeld_charge_e": 0.22, "Hirshfeld_spin": 0.1}], "angles_degrees": {"C–Mo–N": [180]}, "zero_point_energy_eV": 1.21, "harmonic_wavenumbers_cm⁻¹": "60 81 167 332 375 439 460 502 1203 1584 1659 1970 3488 3593 3597", "atoms_Å": "Mo 0.000 0.000 0.000; C 0.058 -0.696 -1.840; O 0.091 -1.106 -2.929; N -0.079 0.834 2.178; H 0.193 1.812 2.217; H 0.561 0.323 2.780; H -1.004 0.758 2.590"}}, {"species": "Mo(CO)(NH3)⁺", "spin": "sextet", "⟨S²⟩_in_ωB97M-V": 8.76, "spins_relaxed": ["doublet", "quartet", "sextet"], "starts_relaxed": {"by the learned potential": 54, "by DFT": 13}, "in_ωB97X-D3(BJ)": {"parts": [{"part": "Mo", "count": 1, "Hirshfeld_charge_e": 0.53, "Hirshfeld_spin": 4.62}, {"part": "CO", "count": 1, "distances_Å": {"Mo–C": 2.183}, "Hirshfeld_charge_e": 0.14, "Hirshfeld_spin": 0.29}, {"part": "NH3", "count": 1, "distances_Å": {"Mo–N": 2.266}, "Hirshfeld_charge_e": 0.33, "Hirshfeld_spin": 0.09}], "angles_degrees": {"C–Mo–N": [180]}, "zero_point_energy_eV": 1.252, "harmonic_wavenumbers_cm⁻¹": "69 72 308 315 316 386 610 610 1326 1664 1664 2265 3469 3558 3558", "atoms_Å": "Mo 0.000 0.000 0.000; C 0.071 -0.777 -2.039; O 0.107 -1.176 -3.086; N -0.072 0.808 2.116; H 0.194 1.790 2.172; H 0.553 0.312 2.749; H -1.001 0.744 2.531"}}, {"species": "Mo(CO)(NH3)⁻", "spin": "quartet", "⟨S²⟩_in_ωB97M-V": 4.33, "spins_relaxed": ["doublet", "quartet", "sextet"], "electronic_energies_of_other_low_spins_over_this_one_eV": {"sextet": {"ωB97M-V": 0.43, "PBE0-D3(BJ)": 0.21, "r²SCAN-D4": 0.22, "B2GP-PLYP-D3(BJ)": 0.29}, "doublet": {"ωB97M-V": 0.46, "PBE0-D3(BJ)": 0.41, "r²SCAN-D4": 0.34, "B2GP-PLYP-D3(BJ)": 0.14, "note": "This is a mixture of spins (⟨S²⟩ is 1.35 in ωB97M-V), so the pure doublet's gap may differ much."}}, "starts_relaxed": {"by the learned potential": 54, "by DFT": 16}, "in_ωB97X-D3(BJ)": {"parts": [{"part": "Mo", "count": 1, "Hirshfeld_charge_e": -0.41, "Hirshfeld_spin": 3.24}, {"part": "CO", "count": 1, "distances_Å": {"Mo–C": 1.96}, "Hirshfeld_charge_e": -0.47, "Hirshfeld_spin": -0.01}, {"part": "NH3", "count": 1, "distances_Å": {"Mo–N": 2.292}, "Hirshfeld_charge_e": -0.11, "Hirshfeld_spin": -0.23}], "angles_degrees": {"C–Mo–N": [180]}, "zero_point_energy_eV": 1.18, "harmonic_wavenumbers_cm⁻¹": "66 82 234 352 382 443 450 501 1106 1593 1618 1869 3370 3482 3491", "atoms_Å": "Mo 0.000 0.000 0.000; C 0.048 -0.701 -1.829; O 0.075 -1.117 -2.932; N -0.062 0.835 2.134; H 0.340 1.772 2.190; H 0.470 0.229 2.760; H -1.019 0.881 2.487"}}], "notes_on_the_results": {"doubts": ["In ωB97M-V, Mo(CO)(NH3)⁻ is a mixture of spins (⟨S²⟩ is 4.33, against 3.75 for a pure quartet), and no energy is corrected for that.", "The quintet of Mo(NH3) lies too close to its septet to be sure of its spin.", "The methods disagree on the spin of Mo(CO)⁻: the doublet is lower in B2GP-PLYP-D3(BJ), by up to 0.11 eV. The relaxed Mo(CO)⁻ is taken as the quartet in every method.", "In ωB97M-V, Mo(CO)⁻ is a mixture of spins (⟨S²⟩ is 4.20, against 3.75 for a pure quartet), and no energy is corrected for that.", "In ωB97M-V, Mo(CO)(NH3)⁻ at the neutral's structure is a mixture of spins (⟨S²⟩ is 4.36, against 3.75 for a pure quartet), and no energy is corrected for that."]}, "run_times": ["search over shapes, conformers and spins, with the learned potential OrbMol-v2, 3 runs (3 to 7 atoms): 14 to 34 s each on 4 vCPUs (AMD EPYC, Intel Xeon).", "ωB97X-D3(BJ) relaxations of a neutral species, with its vibrations, and its single points in four functionals and with spin–orbit coupling, and its ions at that structure, its Hartree–Fock orbitals and its dipole in small fields, in PySCF, 5 runs (2 to 7 atoms): 21 to 1,486 s each on 4 vCPUs (AMD EPYC, Intel Xeon).", "CCSD(T) in a quadruple-zeta basis, in PySCF, 12 runs (3 to 7 atoms): 78 to 1,195 s each on 8 vCPUs (AMD EPYC, Intel Xeon).", "search over the ions' shapes, conformers and spins, with the learned potential OrbMol-v2, 4 runs (3 to 7 atoms): 15 to 41 s each on 4 vCPUs (AMD EPYC).", "ωB97X-D3(BJ) relaxations of a cation, with its vibrations, and its single points in four functionals and with spin–orbit coupling, in PySCF, 5 runs (2 to 7 atoms): 26 to 1,098 s each on 4 vCPUs (AMD EPYC).", "ωB97X-D3(BJ) relaxations of an anion, with its vibrations, and its single points in four functionals and with spin–orbit coupling, in PySCF, 3 runs (3 to 7 atoms): 379 to 2,547 s each on 4 vCPUs (AMD EPYC, Intel Xeon).", "ωB97X-D3(BJ) relaxations of an anion, with its vibrations, and its single points in four functionals and with spin–orbit coupling, in PySCF (5 atoms): 135 s on 8 vCPUs (Intel Xeon).", "CCSD(T) in a quadruple-zeta basis, in PySCF, 4 runs (2 to 4 atoms): 7 to 11 s each on 4 vCPUs (AMD EPYC).", "ωB97X-D3(BJ) relaxations of an anion, in PySCF, 2 runs (2 to 4 atoms): 14 to 21 s each on 4 vCPUs (AMD EPYC)."]}